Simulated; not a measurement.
{"formula": "La2S3", "space_group": "Pnma", "property": "infrared spectrum", "method": {"name": "r²SCAN+rVV10, from the harmonic vibrations at Γ and the Born charges, with the response to a field in r²SCAN", "program": "dft", "known_error": "In our tests of r²SCAN on 200 measured infrared and Raman lines of 41 crystals, half of the frequencies were within 1.6% and nine in ten within 7%, soft ones worst, but no intensity was compared with a measurement."}, "notes": ["By symmetry, the optical modes are 10Ag + 5B1g + 10B2g + 5B3g, seen in Raman spectra alone; 9B1u + 4B2u + 9B3u, seen in infrared spectra alone; and 5Au, seen in neither.", "Only a few kinds of bond are examined in naming a mode's motion, so it may also stretch others.", "The lines are at their harmonic, transverse frequencies. Stability away from Γ wasn't calculated. Intensities are areas, averaged over directions and for a mole of the formula as it's written. A relative one has the largest as 100, and is null where symmetry forbids the line. Brackets give the direction of the field that is absorbed. Only the main shares of the kinetic energy are given.", "The remaining notes are on the crystal's structure and ground state.", "The gap in r²SCAN+rVV10 is typically 20 to 30% too narrow, by our tests."], "caution": "Some of these results are doubtful; see the notes after them.", "structure": {"cell": {"a": 7.587, "b": 4.15, "c": 15.844}, "sites": [["La", "4c", 0.145, 0.25, 0.2045], ["La", "4c", 0.2645, 0.25, 0.9558], ["S", "4c", 0.0103, 0.25, 0.3903], ["S", "4c", 0.1462, 0.25, 0.7802], ["S", "4c", 0.3714, 0.25, 0.567]], "relaxed_in": "r²SCAN+rVV10", "starting_structure": "a measured one from the Crystallography Open Database"}, "values": {"infrared_active_lines": 22, "strongest_line_cm-1": 203, "its_intensity_km_per_mol": 580, "total_intensity_km_per_mol": 2846, "highest_polar_longitudinal_frequency_cm-1": 318, "lines": [{"frequency_cm-1": 50, "symmetry": "Ag", "relative_intensity": null, "raman_active": true, "kinetic_energy": "La 85%"}, {"frequency_cm-1": 52, "symmetry": "Au", "relative_intensity": null, "raman_active": false, "kinetic_energy": "La 78%, S 22%"}, {"frequency_cm-1": 55, "symmetry": "B1g", "relative_intensity": null, "raman_active": true, "kinetic_energy": "La 82%, S 18%"}, {"frequency_cm-1": 56, "symmetry": "B1u (∥ c)", "relative_intensity": 0, "raman_active": false, "kinetic_energy": "La 79%, S 21%"}, {"frequency_cm-1": 75, "symmetry": "B3u (∥ a)", "relative_intensity": 1, "raman_active": false, "kinetic_energy": "La 89%"}, {"frequency_cm-1": 80, "symmetry": "B2u (∥ b)", "relative_intensity": 0, "raman_active": false, "kinetic_energy": "La 89%"}, {"frequency_cm-1": 80, "symmetry": "Ag", "relative_intensity": null, "raman_active": true, "kinetic_energy": "La 93%"}, {"frequency_cm-1": 82, "symmetry": "B3g", "relative_intensity": null, "raman_active": true, "kinetic_energy": "La 91%"}, {"frequency_cm-1": 87, "symmetry": "B1g", "relative_intensity": null, "raman_active": true, "kinetic_energy": "La 91%"}, {"frequency_cm-1": 88, "symmetry": "Au", "relative_intensity": null, "raman_active": false, "kinetic_energy": "La 96%"}, {"frequency_cm-1": 91, "symmetry": "B2g", "relative_intensity": null, "raman_active": true, "kinetic_energy": "La 92%"}, {"frequency_cm-1": 91, "symmetry": "B3g", "relative_intensity": null, "raman_active": true, "kinetic_energy": "La 96%"}, {"frequency_cm-1": 96, "symmetry": "B2g", "relative_intensity": null, "raman_active": true, "kinetic_energy": "La 81%, S 19%"}, {"frequency_cm-1": 98, "symmetry": "B3u (∥ a)", "relative_intensity": 0, "raman_active": false, "kinetic_energy": "La 84%, S 16%"}, {"frequency_cm-1": 111, "symmetry": "Ag", "relative_intensity": null, "raman_active": true, "kinetic_energy": "La 91%"}, {"frequency_cm-1": 121, "symmetry": "B3u (∥ a)", "relative_intensity": 1, "raman_active": false, "kinetic_energy": "La 94%"}, {"frequency_cm-1": 129, "symmetry": "B2g", "relative_intensity": null, "raman_active": true, "kinetic_energy": "La 91%"}, {"frequency_cm-1": 131, "symmetry": "B1u (∥ c)", "relative_intensity": 31, "raman_active": false, "kinetic_energy": "La 79%, S 21%"}, {"frequency_cm-1": 148, "symmetry": "Ag", "relative_intensity": null, "raman_active": true, "kinetic_energy": "La 85%"}, {"frequency_cm-1": 150, "symmetry": "B1u (∥ c)", "relative_intensity": 20, "raman_active": false, "kinetic_energy": "La 53%, S 47%"}, {"frequency_cm-1": 153, "symmetry": "B2g", "relative_intensity": null, "raman_active": true, "kinetic_energy": "La 88%"}, {"frequency_cm-1": 166, "symmetry": "B1u (∥ c)", "relative_intensity": 9, "raman_active": false, "kinetic_energy": "La 70%, S 30%"}, {"frequency_cm-1": 171, "symmetry": "B3u (∥ a)", "relative_intensity": 68, "raman_active": false, "kinetic_energy": "S 83%, La 17%", "motion": "stretches La–S"}, {"frequency_cm-1": 175, "symmetry": "Ag", "relative_intensity": null, "raman_active": true, "kinetic_energy": "S 89%"}, {"frequency_cm-1": 176, "symmetry": "B2g", "relative_intensity": null, "raman_active": true, "kinetic_energy": "S 89%", "motion": "stretches La–S"}, {"frequency_cm-1": 177, "symmetry": "B1u (∥ c)", "relative_intensity": 0, "raman_active": false, "kinetic_energy": "S 87%"}, {"frequency_cm-1": 182, "symmetry": "B3u (∥ a)", "relative_intensity": 7, "raman_active": false, "kinetic_energy": "S 96%", "motion": "stretches La–S"}, {"frequency_cm-1": 188, "symmetry": "B3u (∥ a)", "relative_intensity": 57, "raman_active": false, "kinetic_energy": "S 89%", "motion": "stretches La–S"}, {"frequency_cm-1": 190, "symmetry": "B2u (∥ b)", "relative_intensity": 81, "raman_active": false, "kinetic_energy": "S 86%", "motion": "stretches La–S"}, {"frequency_cm-1": 191, "symmetry": "B1g", "relative_intensity": null, "raman_active": true, "kinetic_energy": "S 83%, La 17%", "motion": "stretches La–S"}, {"frequency_cm-1": 192, "symmetry": "Au", "relative_intensity": null, "raman_active": false, "kinetic_energy": "S 79%, La 21%", "motion": "stretches La–S"}, {"frequency_cm-1": 194, "symmetry": "Ag", "relative_intensity": null, "raman_active": true, "kinetic_energy": "S 82%, La 18%", "motion": "stretches La–S"}, {"frequency_cm-1": 197, "symmetry": "B2u (∥ b)", "relative_intensity": 69, "raman_active": false, "kinetic_energy": "S 83%, La 17%", "motion": "stretches La–S"}, {"frequency_cm-1": 201, "symmetry": "B2g", "relative_intensity": null, "raman_active": true, "kinetic_energy": "S 93%", "motion": "stretches La–S"}, {"frequency_cm-1": 201, "symmetry": "B3g", "relative_intensity": null, "raman_active": true, "kinetic_energy": "S 96%"}, {"frequency_cm-1": 203, "symmetry": "B1u (∥ c)", "relative_intensity": 100, "raman_active": false, "kinetic_energy": "S 75%, La 25%", "motion": "stretches La–S"}, {"frequency_cm-1": 209, "symmetry": "Ag", "relative_intensity": null, "raman_active": true, "kinetic_energy": "S 91%", "motion": "stretches La–S"}, {"frequency_cm-1": 210, "symmetry": "Au", "relative_intensity": null, "raman_active": false, "kinetic_energy": "S 97%"}, {"frequency_cm-1": 212, "symmetry": "B3g", "relative_intensity": null, "raman_active": true, "kinetic_energy": "S 95%", "motion": "stretches La–S"}, {"frequency_cm-1": 214, "symmetry": "B1g", "relative_intensity": null, "raman_active": true, "kinetic_energy": "S 97%", "motion": "stretches La–S"}, {"frequency_cm-1": 214, "symmetry": "Au", "relative_intensity": null, "raman_active": false, "kinetic_energy": "S 98%", "motion": "stretches La–S"}, {"frequency_cm-1": 214, "symmetry": "Ag", "relative_intensity": null, "raman_active": true, "kinetic_energy": "S 99%"}, {"frequency_cm-1": 220, "symmetry": "B2u (∥ b)", "relative_intensity": 30, "raman_active": false, "kinetic_energy": "S 95%", "motion": "stretches La–S"}, {"frequency_cm-1": 226, "symmetry": "B3g", "relative_intensity": null, "raman_active": true, "kinetic_energy": "S 95%", "motion": "stretches La–S"}, {"frequency_cm-1": 227, "symmetry": "B1g", "relative_intensity": null, "raman_active": true, "kinetic_energy": "S 93%", "motion": "stretches La–S"}, {"frequency_cm-1": 230, "symmetry": "B2g", "relative_intensity": null, "raman_active": true, "kinetic_energy": "S 94%"}, {"frequency_cm-1": 232, "symmetry": "B1u (∥ c)", "relative_intensity": 1, "raman_active": false, "kinetic_energy": "S 97%"}, {"frequency_cm-1": 234, "symmetry": "B2g", "relative_intensity": null, "raman_active": true, "kinetic_energy": "S 92%"}, {"frequency_cm-1": 235, "symmetry": "B3u (∥ a)", "relative_intensity": 3, "raman_active": false, "kinetic_energy": "S 95%", "motion": "stretches La–S"}, {"frequency_cm-1": 269, "symmetry": "B1u (∥ c)", "relative_intensity": 0, "raman_active": false, "kinetic_energy": "S 98%", "motion": "stretches La–S"}, {"frequency_cm-1": 272, "symmetry": "Ag", "relative_intensity": null, "raman_active": true, "kinetic_energy": "S 95%", "motion": "stretches La–S"}, {"frequency_cm-1": 279, "symmetry": "Ag", "relative_intensity": null, "raman_active": true, "kinetic_energy": "S 98%", "motion": "stretches La–S"}, {"frequency_cm-1": 280, "symmetry": "B2g", "relative_intensity": null, "raman_active": true, "kinetic_energy": "S 87%", "motion": "stretches La–S"}, {"frequency_cm-1": 289, "symmetry": "B3u (∥ a)", "relative_intensity": 11, "raman_active": false, "kinetic_energy": "S 91%", "motion": "stretches La–S"}, {"frequency_cm-1": 303, "symmetry": "B3u (∥ a)", "relative_intensity": 0, "raman_active": false, "kinetic_energy": "S 87%", "motion": "stretches La–S"}, {"frequency_cm-1": 311, "symmetry": "B2g", "relative_intensity": null, "raman_active": true, "kinetic_energy": "S 96%", "motion": "stretches La–S"}, {"frequency_cm-1": 312, "symmetry": "B1u (∥ c)", "relative_intensity": 0, "raman_active": false, "kinetic_energy": "S 98%", "motion": "stretches La–S"}]}, "ground_state": {"method": "r²SCAN+rVV10", "program": "dft", "energy_above_hull_meV_per_atom": 0, "magnetic_order": "none"}, "notes_on_the_results": {"notes": ["The second strongest line, at 190 cm⁻¹, is 81% as strong as the strongest, so a small error could make them change places.", "The Born charges, as means over directions and each element's atoms, are 4.13 for La and −2.75 for S. A line's dipole needn't follow from the mean Born charges, since their principal values run from −3.25 to −2.12 for S.", "The remaining notes are on the crystal's structure and ground state.", "Learned potentials relaxed some other structures of this formula and put them higher, and DFT didn't calculate them, so one may still be lower."]}, "run_times": {"this_property": ["r²SCAN+rVV10 finite-difference Γ-point phonons with their ground state (20 atoms, 40 k-points): 3.0 min on 16 vCPUs (AMD EPYC).", "r²SCAN DFPT permittivity and Born charges with their ground state (20 atoms, 40 k-points, further k-points of its own for the field's response): 56 s on 16 vCPUs (AMD EPYC).", "Together these used 63 vCPU-minutes."]}}